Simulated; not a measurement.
{"formula": "Ce4Te3S4", "space_group": "C2/m", "property": "magnetic ordering temperature, exchange couplings and magnons", "method": {"name": "r²SCAN+rVV10 fit to collinear orders' energies, with a classical Monte Carlo", "program": "The DFT code and UppASD 6.0.2", "known_error": "Our tests had too few crystals with such spins to give its error."}, "notes": ["These values belong to the calculated collinear order, which may well not be the real one, and another order would have others.", "The couplings are from the energies of collinear orders, with the relaxed crystal held. 25 runs were made, in cells of up to 22 atoms. The k-meshes have 30 to 60 points.", "The Curie–Weiss temperature is much rougher than an ordering temperature, and can have the wrong sign where couplings compete.", "With the same couplings, quantum spins S would have mean-field and Curie–Weiss temperatures (S + 1)/S times as large as these classical ones.", "The remaining notes are on the crystal's structure and ground state.", "r²SCAN leaves the 4f electron of trivalent Ce at the Fermi level, which can make an insulator a metal. A partly filled 4f shell has several states in r²SCAN, and a calculation can end in one that is up to 0.1 eV per atom above the lowest.", "Beside the open 4f shell of trivalent Ce, Eu or Yb, the gap in r²SCAN+rVV10 usually opens at the 4f levels, and was 4 to 8 times too narrow in our tests on five oxides.", "r²SCAN+rVV10 can choose the wrong magnetic order, or give one to a crystal that really has none."], "caution": "Some of these results are doubtful; see the notes after them.", "values": {"neel_temperature_K": null}, "structure": {"cell": {"a": 6.972, "b": 14.364, "c": 6.955, "beta": 101.26}, "sites": [["Ce", "8j", 0.2418, 0.3409, 0.7461], ["Te", "2a", 0, 0, 0], ["Te", "4i", 0.3704, 0, 0.6308], ["S", "4g", 0, 0.278, 0], ["S", "4h", 0, 0.216, 0.5]], "relaxed_in": "r²SCAN+rVV10", "starting_structure": "a calculated one, made by putting other elements into a structure from the Materials Project or the Crystallography Open Database and relaxing it with the learned potential PET-OMat"}, "ground_state": {"method": "r²SCAN+rVV10", "program": "dft", "energy_above_hull_meV_per_atom": 26, "magnetic_order": "antiferromagnetic", "kind_of_order_is_decided_in_this_method": false}, "notes_on_the_results": {"notes": ["Those differ slightly, which adds to the error of any difference between the runs, and can by itself fail a check.", "Because of the f moments of Ce, none of the figures below is given as a value.", "They are fitted to E = −Σ J e·e over pairs of unit vectors, so a positive J favours parallel spins. There are 16 couplings, out to 7.6 Å, which take in those of longer bonds. Of the couplings, 9 are too small to tell from none, and taken as none. The fit misses the energies by 0.05 meV per spin, where those energies span 1.5 meV per spin. So large a misfit could hide weak couplings that matter, so the results are rough. The spins are Ce 1.0 μB, by the orders' net moments. Spin–orbit coupling is left out, and the functional describes the f moments of Ce badly, so what follows may be far from the truth. One of the orders lies 0.36 meV per spin below the calculated order.", "The chief couplings in meV, each with the first atom's number of such neighbours and how their spins lie: Ce–Ce −0.33 (1 at 4.31 Å, opposed), +0.07 (2 at 4.36 Å, parallel), −0.12 (1 at 4.52 Å, opposed), +0.20 (1 at 5.34 Å, opposed), +0.25 (1 at 5.43 Å, opposed), −0.28 (1 at 6.28 Å, opposed), −0.36 (1 at 6.43 Å, opposed).", "All of one atom's couplings add up to: Ce +0.78 meV. In such a sum each counts as positive where it favours this order. In the model, parallel spins lie 0.64 meV per spin above this order, with the structure held.", "Cooled in UppASD, the model ends in a spiral or canted state, 0.38 meV per spin below this order. That gain is 49.3% of the cooled state's energy. In that state the Ce–Ce pairs at 5.34 Å that are opposed in this order have a mean cosine of +1.00, and the Ce–Ce pairs at 5.43 Å that are opposed in this order have a mean cosine of +1.00.", "In a classical Monte Carlo (UppASD) the cooled state orders at 3.5 K, against 5.9 K in mean field. That state isn't the collinear order that was calculated. In one direction its order has next to no stiffness, since its layers or chains are hardly coupled or since couplings cancel, and a lone layer or chain of such spins never quite orders. So the Monte Carlo's figure is only an estimate: the temperature at which the order spreads across the finite sample that was simulated, or across one of its layers. Whether and where the real crystal orders would depend on its anisotropy and on quantum fluctuations, which are left out. The Curie–Weiss temperature is −2.0 K for these classical spins.", "The remaining notes are on the crystal's structure and ground state.", "The magnetic order is undecided, since the lowest states are too close to rank with confidence.", "The gap depends on the order: in r²SCAN+rVV10 and on the same k-points, another state, with a net moment of 4.0 μB per formula unit, has a gap that is 0.11 eV narrower."]}, "run_times": {"this_property": ["r²SCAN+rVV10 single point, 15 runs (spin-polarised): from 7.9 min (11 atoms, 60 k-points) to 31 min (22 atoms, 30 k-points) on 16 vCPUs, summing to 3.4 h.", "r²SCAN+rVV10 single point, 10 runs (spin-polarised): from 19 s to 1.7 min (both of those: 22 atoms, 36 k-points) on 16 vCPUs, summing to 9.8 min.", "UppASD, classical Heisenberg Monte Carlo temperature scan with the model's ground state (4 spins and 16 couplings per cell, supercells of some thousands of spins): 72 s on 16 vCPUs (AMD EPYC).", "Together these used 58 vCPU-hours."]}}